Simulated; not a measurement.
{"formula": "TiRh3", "space_group": "Pm-3m", "property": "core-level shift in X-ray photoemission", "of": {"line": "Ti 2p", "reference": "titanium, in space group 194"}, "method": {"name": "r²SCAN without spin–orbit coupling, with a core electron lifted to the Fermi level on one atom in a supercell of 32 atoms, and the valence electrons relaxed (ΔSCF). Our own script subtracts the reference crystal's result", "program": "VASP 6.6.1", "known_error": "In our tests on 43 lines of metals it missed the measured shifts by 0.3 eV on average, and Pd's and Pt's in intermetallics were about 0.6 too high."}, "notes": ["A positive shift is a higher binding energy than the reference's. The initial-state part is from the level's depth in the ground state, and the screening part is positive where the hole is screened less well than in the reference. Satellites, vibrations and surfaces are left out.", "The level's depth is from the crystal's own cell, and the screening part from two runs of the supercell with the same settings, with the hole and without. There the hole's atom is a species of its own, and the others may have softer PAW files.", "The reference was calculated at its measured structure."], "caution": "The crystal's structure or ground state is in some doubt; see the notes after the results.", "values": {"binding_energy_from_the_fermi_level_eV": 454.26, "binding_energy_shift_eV": 0.46, "initial_state_part_eV": 0.35, "screening_part_eV": 0.11, "counted_from": "the Fermi level", "reference_counted_from": "the Fermi level"}, "structure": {"cell": {"a": 3.821}, "sites": [["Ti", "1a", 0, 0, 0], ["Rh", "3c", 0, 0.5, 0.5]], "relaxed_in": "r²SCAN", "starting_structure": "a measured one from the Crystallography Open Database"}, "ground_state": {"method": "r²SCAN", "program": "our DFT code", "energy_above_hull_meV_per_atom": 0, "magnetic_order": "none"}, "notes_on_the_results": {"notes": ["The remaining notes are on the crystal's structure and ground state.", "Learned potentials relaxed some other structures of this formula and put them higher, and DFT didn't calculate them, so one may still be lower."]}, "run_times": {"this_property": ["VASP, r²SCAN ground state with its core levels, 2 runs: 37 s (2 atoms, 6,776 k-points) and 44 s (4 atoms, 3,456 k-points) on 16 vCPUs (AMD EPYC).", "VASP, r²SCAN ΔSCF core-level binding energy from a ground state and a core-hole run, 2 runs: 5.8 min (32 atoms, 54 k-points) and 8.3 min (36 atoms, 4×4×4 k-mesh) on 16 vCPUs (AMD EPYC).", "Together these used 4.1 vCPU-hours.", "Its runs, timed or not, include those on its reference."]}}